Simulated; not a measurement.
{"formula": "Zr5Sb3N", "space_group": "P6_3/mcm", "property": "orbital make-up of the electronic states", "method": {"name": "r²SCAN, with Löwdin's projections of the states", "program": "our DFT code", "known_error": "In our tests on 61 crystals, our DFT code and VASP agreed within 0.05 eV on a centre and 1 point on a share nine times in ten, but another choice of orbitals often changes a share by 10 to 60% of itself, and typically moves a centre by 0.1 eV, or by 0.3 for an early metal's d and 0.7 for a metal's p."}, "notes": ["Our DFT code projects the states on free atoms' orbitals, made orthogonal by Löwdin's method, and our own script averages over energy, so counts and shares are approximate.", "A shell's centre is the mean energy of the middle 80% of its filled states, over all its element's atoms, and its marks are the means around their 10% and 90% points. Its count includes its share of the bonds, so a formally empty shell has one too.", "What a shell has below the lowest energy that is counted, as in the 2s bands of N, O and F, is left out, so its count can be short.", "Energies are from the Fermi level, and states are counted down to −12 eV, or −17 for Sb 5s. A shell may have gaps between its marks, so its centre is a mean and needn't be a level. Weight in a distant band can pull a mark far out, and the centre too.", "Densities of states are of both spins, and are converged to about 5%, except beside narrow peaks and in dips. Those at the Fermi level are averaged over about 0.1 eV, so beside a steep edge they take in its tail.", "The rest of the states lies in shells that aren't named, such as most elements' outer s, or in no orbital, as between the atoms. Most metals' empty p shells aren't projected on, so their neighbours' counts and shares take in part of that weight.", "These states are calculated without spin–orbit coupling, which would split Sb 5p."], "structure": {"cell": {"a": 8.368, "c": 5.848}, "sites": [["Zr", "4d", "1/3", "2/3", 0], ["Zr", "6g", 0.2192, 0, 0.25], ["Sb", "6g", 0.5966, 0, 0.25], ["N", "2b", 0, 0, 0]], "relaxed_in": "r²SCAN", "starting_structure": "a calculated one from the Alexandria database"}, "values": {"filled_shells": {"Zr 4d": {"electrons_per_atom": 3.2, "centre_eV": -2.56, "lower_mark_eV": -6.4, "upper_mark_eV": -0.4}, "Sb 5s": {"electrons_per_atom": 1.5, "centre_eV": -10.63, "lower_mark_eV": -11.6, "upper_mark_eV": -8.1}, "Sb 5p": {"electrons_per_atom": 3.5, "centre_eV": -4.03, "lower_mark_eV": -5.9, "upper_mark_eV": -2.3}, "N 2p": {"electrons_per_atom": 4.1, "centre_eV": -4.77, "lower_mark_eV": -6.0, "upper_mark_eV": -2.9}}, "states_at_the_fermi_level_per_eV_per_atom": 0.63, "mean_states_per_eV_per_atom_in_ranges_from_the_fermi_level": {"−1.5 to 0 eV": 0.52, "−0.3 to 0 eV": 0.58, "0 to 0.3 eV": 0.46, "0 to 1.5 eV": 0.58}, "shares_at_the_fermi_level_percent": {"Zr 4d": 83, "Sb 5p": 6, "N 2p": 2, "Sb 5s": 1, "the rest": 8}, "states_at_the_fermi_level_per_eV_per_atom_of_its_element": {"Zr 4d": 0.95, "Sb 5s": 0.021, "Sb 5p": 0.11, "N 2p": 0.12}}, "ground_state": {"method": "r²SCAN", "program": "our DFT code", "energy_above_hull_meV_per_atom": 30, "magnetic_order": "none"}, "notes_on_the_results": {"notes": ["Within 1.5 eV of the Fermi level the density of states, per eV and atom and averaged over about 0.1 eV, is highest (0.84) at +1.35 eV. Within 1.5 eV of the Fermi level it is lowest (0.35) at the lower end of that range."]}, "run_times": {"this_property": ["Our DFT code, r²SCAN single point with density of states (18 atoms, 150 k-points, 891-point k-mesh for the density of states): 28 s on 16 vCPUs (AMD EPYC)."]}}